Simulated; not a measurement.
{"formula": "RbSrRhF6", "space_group": "Imma", "property": "Bader charges", "method": {"name": "r²SCAN, with Bader's analysis of the density", "program": "our DFT code", "known_error": "In our tests on over 100 crystals, our DFT code's and VASP's mean charges of an element differed by 0.01 e in the median, and by about 0.3 e at most, in perchlorates, where our DFT code's match a calculation with all the electrons."}, "notes": ["Sites are numbered by element in the order of the structure's list, and are given only where an element's atoms differ by 0.05 e or more.", "A Bader charge is not an oxidation state: in a salt it's usually smaller, and in an alloy it also counts how the atoms share the space.", "Our own script averages the atoms' charges, and gives any maximum of the density on a bond between two like atoms of a non-metal or metalloid to those atoms.", "The remaining notes are on the crystal's structure and ground state.", "In our tests on compounds of Rh, Ir, Pd, Pt or Au with oxygen or a halogen, the gap in r²SCAN was typically 30 to 50% narrower than HSE06's, which may itself be too wide."], "structure": {"cell": {"a": 7.366, "b": 8.04, "c": 10.269}, "sites": [["Rb", "4e", 0, 0.25, 0.5958], ["Sr", "4a", 0, 0, 0], ["Rh", "4c", 0.25, 0.25, 0.25], ["F", "4e", 0, 0.25, 0.1757], ["F", "4e", 0, 0.25, 0.8785], ["F", "16j", 0.2111, 0.0763, 0.3827]], "relaxed_in": "r²SCAN", "starting_structure": "a calculated one from the Alexandria database"}, "values": {"mean_charges_e": {"Rb": 0.93, "Sr": 1.73, "Rh": 1.66, "F": -0.72}, "charges_of_unlike_sites_e": {"F1": -0.65, "F2": -0.86, "F3": -0.7}, "mean_basin_volumes_Å3": {"Rb": 27.5, "Sr": 16.7, "Rh": 12.3, "F": 15.6}}, "ground_state": {"method": "r²SCAN", "program": "our DFT code", "energy_above_hull_meV_per_atom": 34, "magnetic_order": "none"}, "run_times": {"this_property": ["Our DFT code, r²SCAN single point with Bader charges (18 atoms, 5×5×5 k-mesh): 23 s on 4 vCPUs (Intel Xeon)."]}}